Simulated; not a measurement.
{"film": "amorphous InGaZnO₄", "defect": "one added H", "method": "Plane-wave PAW DFT in VASP 6.6.1, with the potentials In_d, Ga_d_GW, Zn, O and H, at 450 eV, in a periodic amorphous cell of about 72 metal atoms, made self-consistent at the one k-point (¼, ¼, ¼). Each run begins with a rough one in PBEsol, which in a charged cell gives a BRMIX warning, as it starts from neutral atoms. Every run is a single point at a structure that r²SCAN relaxed in our DFT code, in a cell that a learned potential had quenched. A defect's structure is a minimum from a search about one site. It needn't be the lowest there, nor its charge the stable one. The cell has one defect for about 100 O, and a uniform background cancels any charge. Its O are matched to the perfect film's by the least movement, which also names any vacant site, and a distance from the defect is from the nearest of that site and its H. r²SCAN and LAK are meta-GGAs, and HSE06 is a screened hybrid. A shift is a core electron's binding energy, as XPS sees it, less its element's mean in the perfect cell. An initial-state shift has no hole, and is that of the depth of r²SCAN's 1s level, for the metals too. A shift with the hole comes from the cost in total energy of taking an electron from one atom's O 1s, In 3d, Ga 2p or Zn 2p shell and out of the cell, while the valence electrons relax, without spin, and the atoms and the other core electrons are held. That cost less the 1s level's depth is set against its mean over eight O, or two atoms of that metal, drawn at random from the perfect cell, and the difference is added to the initial-state shift. A defect's cell is aligned with the perfect one on the levels of the half of the atoms that lie furthest from the defect. The atoms described are any hydroxyl's O, the nearest metal to any H on metal and, where electrons are trapped, the nearby metal or pair of metals whose spheres gain most s electrons in r²SCAN. Beside an H, those must also match the metals that hold the electrons in our DFT code. If that leaves no O or no metal, the most changed one is added, which is that within 4 Å whose 1s level the defect moves most, up or down. In, Ga and Zn count as bonded to O within 2.65, 2.35 and 2.5 Å, and to H within 2.45, 2.2 and 2.25, and H to O within 1.3.", "film's_making": "The film is modelled by 8 cubic, periodic and stoichiometric cells of 168 atoms, with no surface and no hydrogen of their own. A learned potential cooled each from a melt, at 10 K/ps from 1,900 to 700 K, at no pressure. r²SCAN relaxed the cells to zero pressure, though a cube keeps a shear stress of about 1 GPa, and aged them: it put a vacancy (neutral, and +2) or a proton at each O, or a hydride beside each metal atom, relaxed, undid that and relaxed again, and kept any form that was over 0.04 eV lower with no O–O or metal–metal bond. A wider search can still find lower ones. A sputtered or ALD film isn't made so, and its structure may differ.", "known_errors": "An initial-state shift can have the wrong sign beside a defect: in our first 450 or so defects, r²SCAN's hole added 0.4 to 1.0 eV at a hydroxyl, and took 0.3 to 1.0 eV from a metal with trapped electrons, 0.2 ± 0.1 from a hydride's metal and 0.1 ± 0.2 from an O beside a vacancy. Beside a charged defect that was alone, with no free carriers, the shifts would be roughly 0.2 eV higher for each positive charge and lower for each negative one, which can be 100% of them, and that isn't added. The few drawn atoms leave the zero of the shifts with a hole unsure by about 0.04 eV, or 8% of a shift of 0.5 eV. In five defects' cells, a cutoff of 600 eV or four k-points moved r²SCAN's shifts by at most 0.01 eV, or 2% of their mean size. Between gases, such shifts were within about 5% of those of PySCF with all electrons, though each metal had only two or three gases. No larger cell was tried, and no second code has repeated a film.", "lab_check": "Against hydroxyls' measured O 1s shifts in eight crystalline hydroxides and oxyhydroxides, r²SCAN's were 14% (0.16 eV) off on average, mostly too small, which passes our bar of 25%. LAK's and HSE06's were 12% off. In amorphous InGaZnO₄, ZnGa₂O₄ and ZnAl₂O₄, seven separations of O 1s from a metal's line, less the same in that metal's own oxide, were 92% (0.23 eV) off in r²SCAN, which misses that bar, though the sources themselves scatter by 0.1 to 0.3 eV. The shifts of metal–metal bonds in GaSe and InSe had the right sign and were 33% too small, but are too few for a test. No shift at a vacancy or a hydride was checked.", "series": "XPS shifts: added H atoms in amorphous InGaZnO₄", "cell": {"name": "cell 2, site 164", "atoms_with_no_defect": "In24 Ga24 Zn24 O96", "side_Å": 12.93, "film's_density_g/cm³": 5.84}, "charge": "−1", "hydrogen_is": "H on metal", "atoms_within_4_Å_of_the_defect_or_described_below,_by_their_numbers_in_this_cell,_xyz_in_Å": "H 168: 0.00 0.00 0.00; In 0: 0.08 1.82 -0.30; In 8: -0.48 -0.93 1.58; O 119: -1.82 1.26 -1.35; O 80: 2.50 0.71 0.02; O 90: 0.74 0.60 2.51; O 74: -1.73 -2.14 0.40; O 87: 1.48 -0.35 -2.71; O 164: 1.32 -2.69 -0.82; Ga 45: 2.48 0.48 1.82; O 152: -1.31 2.70 1.10; Ga 29: 0.69 -2.00 -2.41; O 72: -2.11 0.18 2.52; O 127: 0.66 -2.57 2.13; O 154: -1.11 -1.69 -2.76; Zn 67: 3.07 -0.21 -1.55; O 134: 1.55 3.12 0.65; O 81: 0.22 2.71 -2.35; Zn 68: -3.42 -1.16 0.31; Zn 69: -2.40 -0.09 -2.74; In 14: -0.88 1.91 3.23", "about_this_form": ["This form came from a search for H on metal, which usually isn't the lowest at this charge: in r²SCAN a hydroxyl beside a metal–metal bond is often lower.", "The film doesn't go back once this defect is undone, so its changes include a lasting rearrangement."], "atoms": [{"line": "O 1s of atom 80", "is": "the most changed O within 4 Å", "neighbours_(and_how_many_O_each_metal_has)": "Ga at 1.82 Å (4 O), Zn at 1.90 Å (4 O), Zn at 2.05 Å (4 O)", "from_the_defect_Å": 2.6, "in_the_perfect_film": "Ga at 1.84 Å (4 O), Zn at 1.93 Å (4 O), Zn at 2.13 Å (4 O), In at 2.33 Å (6 O)", "moved_from_there_Å": 0.15, "initial-state_shift_in_r²SCAN_eV": -0.27, "of_which_the_change_from_the_perfect_film_eV": -0.36, "shift_with_the_hole_eV": {"r²SCAN": -0.12, "LAK": -0.13, "HSE06": -0.17}}, {"line": "In 3d of atom 0", "is": "the nearest metal to an H on metal", "neighbours": "O at 2.16, 2.18, 2.23 and 2.24 Å; H at 1.85 Å; nearest metal Ga at 3.16 Å", "from_the_defect_Å": 1.85, "in_the_perfect_film": "O at 2.06, 2.11, 2.14, 2.27, 2.33 and 2.54 Å; nearest metal Zn at 3.08 Å", "moved_from_there_Å": 0.31, "initial-state_shift_in_r²SCAN_eV": 0.36, "of_which_the_change_from_the_perfect_film_eV": 0.45, "shift_with_the_hole_eV": {"r²SCAN": 0.09, "LAK": 0.12, "HSE06": 0.09}}], "other_atoms_within_4_Å": {"columns": "the atom (and its neighbours), its distance from the defect in Å, its initial-state shift in r²SCAN, and the change in that from the perfect film, in eV", "rows": ["In 8 (4 O and 1 H, was 5 O) 1.90 0.14 0.25", "O 119 (In2GaZn, was In2Zn) 2.59 -0.72 -0.20", "O 90 (In2Ga, was In3Ga) 2.68 -0.06 -0.17", "O 74 (In2Zn, was In3Zn) 2.78 -0.31 -0.10", "O 87 (InGaZn) 3.10 -0.09 0.02", "O 164 (InGaZn) 3.11 -0.36 0.09", "Ga 45 (4 O) 3.11 -0.15 -0.12", "O 152 (In2GaZn, was In2Ga) 3.20 -0.17 0.24", "Ga 29 (4 O) 3.21 -0.33 0.11", "O 72 (In2GaZn) 3.29 0.57 0.13", "O 127 (In3) 3.41 -0.17 0.23", "O 154 (In2GaZn) 3.42 0.20 0.01", "Zn 67 (4 O) 3.44 -0.11 -0.07", "O 134 (In3Zn) 3.55 -0.34 -0.04", "O 81 (In2GaZn) 3.59 0.20 -0.28", "Zn 68 (4 O) 3.62 0.10 -0.43", "Zn 69 (6 O, was 4 O) 3.64 -0.28 -0.13", "In 14 (6 O) 3.86 0.12 0.08"]}, "initial-state_shifts_in_r²SCAN_of_the_cell's_96_O": {"mean_change_from_the_perfect_film_of_the_12_within_4_Å_eV": -0.04, "greatest_eV": {"here": 0.79, "at_the_same_sites_in_the_perfect_film": 0.64}, "number_over_+0.8_eV": {"here": 0, "at_the_same_sites_in_the_perfect_film": 0}}, "rough_addition_to_the_shifts_beside_the_defect_if_it_were_alone,_with_no_background_or_free_carriers,_as_a_point_charge_in_the_film's_calculated_static_permittivity_eV": -0.2, "mean_seconds_for_one_hole_on_16_vCPUs,_with_the_last_two_starting_from_r²SCAN's_orbitals": {"the start in PBEsol": 272, "r²SCAN": 539, "LAK": 615, "HSE06": 2760}, "run_times": ["r²SCAN ground state, with core levels and field gradients, in VASP, 2 runs (168 to 169 atoms): 585 to 1,333 s each on 16 vCPUs (AMD EPYC, Intel Xeon).", "single points with a core hole in r²SCAN, then LAK, then HSE06, in VASP, 2 runs (169 atoms): 3,809 to 4,566 s each on 16 vCPUs (AMD EPYC, Intel Xeon).", "LAK ground state, with core levels and field gradients, in VASP (169 atoms): 1,356 s on 16 vCPUs (AMD EPYC).", "HSE06 ground state, with core levels and field gradients, in VASP (169 atoms): 3,005 s on 16 vCPUs (AMD EPYC)."]}